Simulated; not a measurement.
{"formula": "Ti4CoSn", "space_group": "P4/mcc", "property": "a calculation that gave no result", "of": {"calculation": "magnetocrystalline anisotropy", "settings": {"functional": "r2SCAN", "self-consistent": false}}, "method": {"name": "magnetocrystalline anisotropy, for the crystal as relaxed in r²SCAN", "program": "dft"}, "notes": ["The remaining notes are on the crystal's structure and ground state.", "r²SCAN puts the magnetic metals Cr, Fe and Co too low in energy beside many of their compounds, so one that has been made can seem unstable, most of all where that element is among its competing phases."], "caution": "The crystal's structure or ground state is in some doubt; see the notes after the results.", "structure": {"cell": {"a": 6.202, "c": 5.34}, "sites": [["Ti", "8m", 0.1325, 0.3178, 0], ["Co", "2a", 0, 0, 0.25], ["Sn", "2c", 0.5, 0.5, 0.25]], "relaxed_in": "r²SCAN", "starting_structure": "a guess, made by putting other elements into a structure that a learned potential had relaxed, and scaling its cell"}, "ground_state": {"method": "r²SCAN", "program": "dft", "energy_above_hull_meV_per_atom": 215, "magnetic_order": "antiferromagnetic", "kind_of_order_is_decided_in_this_method": false}, "notes_on_the_results": {"notes": ["The anisotropy is not settled, since the spins' response to spin–orbit coupling could not be solved.", "The remaining notes are on the crystal's structure and ground state.", "The magnetic order is undecided, since the lowest states are too close to rank with confidence. DFT often gives a metal weak moments that the real one lacks, so this one's may not be real."]}, "run_times": {"this_calculation": ["r²SCAN single point with force-theorem magnetic anisotropy, stopped by an error (12 atoms, 250 k-points, spin-polarised): 76 s on 16 vCPUs (Intel Xeon)."]}}